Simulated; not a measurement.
{"formula": "TlCrF4", "space_group": "C2/c", "property": "magnetic ordering temperature, exchange couplings and magnons", "method": {"name": "r²SCAN+U (U = 1 eV on Cr) fit to collinear orders' energies, with a classical Monte Carlo", "program": "The DFT code and UppASD 6.0.2", "known_error": "On oxides and fluorides with a U it was mostly too low, and came within a quarter of the measured ordering temperature for 7 of 9 in our first test but only 1 of 11 in a second, where it gave 0.1 to 2 times the measured one, and it was far too high for a ferromagnetic iodide."}, "notes": ["These values belong to the calculated collinear order, which may well not be the real one, and another order would have others.", "The couplings are from the energies of collinear orders, with the relaxed crystal held. 16 runs were made, in cells of up to 24 atoms. The k-meshes have 27 to 60 points.", "The model leaves out anisotropy, which can hold a collinear order against a small gain.", "The Curie–Weiss temperature is much rougher than an ordering temperature, and can have the wrong sign where couplings compete.", "A coupling's neighbours are the number of such pairs that an atom of its first site has, on average.", "With the same couplings, quantum spins S would have mean-field and Curie–Weiss temperatures (S + 1)/S times as large as these classical ones.", "With a U the couplings and magnons may still be too strong. Classical spins order too low, which can hide that in the temperature.", "The values leave out spin–orbit coupling.", "The remaining notes are on the crystal's structure and ground state.", "In our tests on five chlorides and bromides, the gap in r²SCAN with a U was up to 1.5 eV too narrow. We have tested no fluoride, whose gap may be several eV too narrow.", "r²SCAN+U can choose the wrong magnetic order, or give one to a crystal that really has none."], "caution": "Some of these results are doubtful; see the notes after them.", "values": {"neel_temperature_K": 12, "mean_field_temperature_K": 25, "curie_weiss_temperature_K": -22, "model_keeps_the_order": false, "magnon_bandwidth_meV": null, "mean_spins_with_what_they_induce_μB": {"Cr": 3.0}, "chief_couplings": [{"pair": "Cr–Cr", "distance_Å": 3.69, "neighbours": 4, "spins": "opposed", "J_meV": -1.52}, {"pair": "Cr–Cr", "distance_Å": 5.2, "neighbours": 2, "spins": "parallel", "J_meV": 0.04}, {"pair": "Cr–Cr", "distance_Å": 5.22, "neighbours": 2, "spins": "parallel", "J_meV": 0.01}, {"pair": "Cr–Cr", "distance_Å": 7.37, "neighbours": 2, "spins": "parallel", "J_meV": 0.15}, {"pair": "Cr–Cr", "distance_Å": 7.41, "neighbours": 2, "spins": "parallel", "J_meV": -0.01}]}, "structure": {"cell": {"a": 13.883, "b": 5.204, "c": 5.223, "beta": 111.88}, "sites": [["Tl", "4e", 0, 0.2373, 0.25], ["Cr", "4c", 0.25, 0.25, 0], ["F", "8f", 0.1082, 0.3349, 0.8392], ["F", "8f", 0.2199, 0.0582, 0.2773]], "relaxed_in": "r²SCAN+U (U = 1 eV on Cr)", "starting_structure": "a calculated one, made by putting other elements into a structure from the Materials Project or the Crystallography Open Database and relaxing it with the learned potential PET-OMat"}, "ground_state": {"method": "r²SCAN+U", "program": "dft", "energy_above_hull_meV_per_atom": 0, "magnetic_order": "antiferromagnetic"}, "notes_on_the_results": {"notes": ["They are fitted to E = −Σ J e·e over pairs of unit vectors, so a positive J favours parallel spins. There are 7 couplings, out to 7.4 Å, which take in those of longer bonds. Of the couplings, 2 are too small to tell from none, and taken as none. The fit has no separate term for one bond within that reach, at 7.37 Å, so its coupling is either missing or taken in by others. The fit misses the energies by 0.00 meV per spin, where those energies span 6.1 meV per spin.", "All of one atom's couplings add up to: Cr +6.47 meV. In such a sum each counts as positive where it favours this order. In the model, parallel spins lie 6.1 meV per spin above this order, with the structure held.", "Cooled in UppASD, the model ends in another collinear order, 0.01 meV per spin below this order. That gain is 0.3% of the cooled state's energy. In that state the Cr–Cr pairs at 7.41 Å that are parallel in this order have a mean cosine of −1.00.", "In a classical Monte Carlo (UppASD) the cooled state orders at 12 K, against 25 K in mean field. That state isn't the collinear order that was calculated, but is nearly level with it and has no net moment either, so its temperatures are taken for the crystal's. In one direction its order has next to no stiffness, since its layers or chains are hardly coupled or since couplings cancel, and a lone layer or chain of such spins never quite orders. So the Monte Carlo's figure is only an estimate: the temperature at which the order spreads across the finite sample that was simulated, or across one of its layers. Whether and where the real crystal orders would depend on its anisotropy and on quantum fluctuations, which are left out.", "The remaining notes are on the crystal's structure and ground state.", "In rougher runs, whose k-points may differ, another magnetic order lies only 2.5 meV per Cr above the one that is given, and has a gap in r²SCAN+U that is about 0.3 eV narrower."]}, "run_times": {"this_property": ["r²SCAN+U single point, 6 runs (spin-polarised): from 23 s (12 atoms, 60 k-points) to 51 s (24 atoms, 30 k-points) on 4 vCPUs (Intel Xeon), summing to 3.9 min.", "r²SCAN+U single point, 10 runs (24 atoms, spin-polarised): from 7 s (32 k-points) to 41 s (30 k-points) on 16 vCPUs (Intel Xeon), summing to 2.8 min.", "UppASD, classical Heisenberg Monte Carlo temperature scan with the model's ground state (2 spins and 12 couplings per cell, supercells of some thousands of spins): 99 s on 16 vCPUs (AMD EPYC).", "Together these used 86 vCPU-minutes."]}}